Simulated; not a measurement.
{"formula": "YPd4Ga2", "space_group": "P4_2/mnm", "property": "optical response and colour of a metal", "method": {"name": "r²SCAN", "program": "dft", "known_error": "In our tests on 21 metals, its reflectance near 633 nm missed the measured one by 4 percentage points in the median, but by 19 to 28 in copper, TiN and AuAl₂, and in an earlier test by 38 in VN."}, "notes": ["The spectrum is that of independent particles, without local fields or spin–orbit coupling. The free electrons' damping isn't calculated, but taken as 0.1 eV. The transitions between bands are smeared by 0.1 eV, and their lifetimes, which would smooth peaks and dips, are left out.", "A reflectance is a flat surface's at normal incidence, and the colour is that of its mirror reflection in daylight. They and ε are means over polarisations. The film is free-standing and has that mean ε, and the sunlight is AM1.5G. The sphere is far smaller than the wavelength, and a value for a range is a mean over photon energy.", "The lowest plasmon is taken as the first energy at which ε₁ rises through zero with an ε₂ under 2, or under 5 if that zero is sharp. The strongest peak of energy loss can lie far higher. Over 8 eV ε₁ often grazes zero, so the plasmon can be many eV wide, and another zero could have counted. Its energy hasn't been tested against measurement."], "structure": {"cell": {"a": 7.81, "c": 3.898}, "sites": [["Y", "2a", 0, 0, 0], ["Pd", "8i", 0.1708, 0.5783, 0], ["Ga", "4f", 0.2771, 0.2771, 0]], "relaxed_in": "r²SCAN", "starting_structure": "a calculated one from the Alexandria database"}, "values": {"unscreened_plasma_energy_of_free_electrons_eV": 4.2, "least_unscreened_plasma_energy_over_polarisations_eV": 3.62, "polarisation_of_plasmon_and_onset": "along c", "lowest_plasmon_eV": 13.07, "interband_onset_eV": null, "reflectance_percent": {"450 nm": 54, "550 nm": 59, "633 nm": 60, "650 nm": 60}, "permittivity_at_633_nm": {"ε1": -7.6, "ε2": 20}, "interband_ε2": {"0.5 eV": 75, "0.75 eV": 56, "1 eV": 34, "1.25 eV": 29, "1.5 eV": 27, "2 eV": 18, "3 eV": 11, "5 eV": 5.5}, "plasmonic_quality_−ε1/ε2_at_633_nm": 0.39, "colour_CIELAB": {"L*": 81, "a*": -1, "b*": 4, "C*": 4}, "sunlight_absorbed_by_an_opaque_piece_percent": 37, "daylight_through_a_10_nm_film_percent": 26, "width_of_hyperbolic_range_eV": 0.0, "absorption_of_a_small_sphere_in_water_um2_per_um3": {"400 to 700 nm": 19, "700 to 1350 nm": 5.1}, "mean_interband_ε2_from_800_to_2500_nm": 41}, "ground_state": {"method": "r²SCAN", "program": "dft", "energy_above_hull_meV_per_atom": 54, "magnetic_order": "none"}, "notes_on_the_results": {"notes": ["The free electrons' plasma energy is 4.20 eV (3.6 across c and 5.2 along c). The plasmon is given for light polarised along c, where the crystal conducts best. That polarisation's ε₁ first rises through zero at 5.30 eV, but with an ε₂ of 4.9 that is too damped to count as a plasmon. With such a loss a zero counts only if its width is under a fifth of its energy, and this one's width is 3.94 eV. The lowest zero that is sharp, or has little loss, is the plasmon at 13.07 eV.", "For light polarised along c, the ε₂ of the transitions between bands is already over 1 at 0.3 eV, the lowest energy that is looked at, so no onset is given. A clear window, in which it stays under 1 just above the plasmon, is looked for only where the plasmon lies under 5 eV.", "At 633 nm, by axis, ε is −4.0 + 16i across c and −15 + 27i along c. Depending on the polarisation, it reflects 56% across c and 70% along c, a contrast of 14 points.", "The absorption of a small sphere of it in water has no strong, clear peak between 0.5 and 5 eV, but rises to 78 μm² per μm³ by 5 eV. The sphere's plasmon needs ε₁ near −3.5 and a small ε₂.", "From 6.89 eV to 7.20 eV, ε₁ is negative for one polarisation and positive for another, and that is the widest of several such stretches. But to count as hyperbolic it has to be larger in size than ε₂ in both, and no such range is 0.05 eV wide. Within that stretch it comes nearest at 6.99 eV, where ε is 0.22 + 3.5i across c and −0.21 + 3.4i along c."]}, "run_times": {"this_property": ["r²SCAN single point with independent-particle optics (14 atoms, 252 k-points, 63-point k-mesh for the optics, 233 bands, k·p interpolation between the k-points): 2.5 min on 4 vCPUs (Intel Xeon)."]}}